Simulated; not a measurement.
{"formula": "V2Sb(PO4)3", "space_group": "C2/c", "property": "band gap", "method": {"name": "HSE06, without phonons or spin–orbit coupling, but for the values that name the coupling", "program": "dft", "known_error": "In our tests on seven magnetic oxides of Ti or V, HSE06's gap was 0.9 to 2.2 eV wider than the measured one."}, "notes": ["Excitations within a partly filled d shell can absorb light far below this gap.", "That is with the moments along c, and is only an estimate, since a magnet's band edges may be other states in the two methods.", "Coordinates of k are in the reciprocal axes of the conventional cell.", "The remaining notes are on the crystal's structure and ground state.", "r²SCAN+U can choose the wrong magnetic order, or give one to a crystal that really has none.", "With a U, an order of the d orbitals can distort a crystal far more than it really does."], "values": {"band_gap_eV": 3.13, "gap_type": "indirect", "valence_top_at": "zone-boundary point k = (1, 0, 0)", "conduction_bottom_at": "Γ", "least_direct_gap_eV": 3.21, "least_direct_gap_at": "Γ", "band_gap_with_spin_orbit_eV": 3.12, "sizes_of_the_largest_moments_within_atomic_spheres_μB": {"V": 1.51}}, "structure": {"cell": {"a": 14.891, "b": 8.585, "c": 8.84, "beta": 124.84}, "sites": [["V", "8f", 0.1029, 0.249, 0.5612], ["Sb", "4c", 0.25, 0.25, 0], ["P", "4e", 0, 0.9611, 0.25], ["P", "8f", 0.1445, 0.3948, 0.2492], ["O", "8f", 0.0413, 0.3418, 0.0692], ["O", "8f", 0.0603, 0.0551, 0.4266], ["O", "8f", 0.0871, 0.146, 0.7587], ["O", "8f", 0.152, 0.3542, 0.4215], ["O", "8f", 0.1584, 0.4246, 0.7521], ["O", "8f", 0.2405, 0.3224, 0.2481]], "relaxed_in": "r²SCAN+U (U = 1 eV on V)", "starting_structure": "a calculated one from the Materials Project"}, "ground_state": {"method": "r²SCAN+U", "program": "dft", "energy_above_hull_meV_per_atom": 59, "band_gap_eV": 1.55, "band_gap_with_spin_orbit_eV": 1.54, "magnetic_order": "antiferromagnetic"}, "notes_on_the_results": {"notes": ["The gap with spin–orbit coupling is HSE06's, less the 0.01 eV that the coupling takes from the gap in r²SCAN+U on this structure.", "The remaining notes are on the crystal's structure and ground state.", "The crystal's relaxation began in space group R-3c with 36 atoms in the primitive cell, and didn't keep that symmetry."]}, "run_times": {"this_property": ["HSE06 single point with band energies (36 atoms, 16 k-points, bands at 3 k-points, spin-polarised): 2.0 min on 16 vCPUs (AMD EPYC)."]}}